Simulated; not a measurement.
{"formula": "SnBr2", "space_group": "Pnma", "property": "band gap", "method": {"name": "HSE06, without phonons or spin–orbit coupling, but for the values that name the coupling", "program": "dft", "known_error": "In our tests on 31 oxides and halides of Zn, Cd, Ga, In, Ge, Sn or Sb, HSE06's gap was nearly always narrower than the measured one, by 0.55 eV on average."}, "notes": ["HSE06's band edges were sought on its k-mesh, at points where the ground state's bands lie at or near their edges, and where its own levels pointed to a narrower gap. So a place that symmetry doesn't fix is usually taken from those bands, and is only rough.", "The change that spin–orbit coupling makes to the gap is from HSE06 made self-consistent with it.", "Coordinates of k are in the reciprocal axes of the conventional cell."], "values": {"band_gap_eV": 3.14, "gap_type": "indirect, but nearly direct", "valence_top_at": "near k = (0, 0.25, 0)", "conduction_bottom_at": "near k = (0.14, 0, 0.23)", "least_direct_gap_eV": 3.16, "least_direct_gap_at": "near k = (0, 0, 0.17)", "band_gap_with_spin_orbit_eV": 3.06, "least_direct_gap_with_spin_orbit_eV": 3.07}, "measured": ["Measured: band gap 3.5 eV (single crystal, 300 K, optical absorption).", "Measured: band gap 3.4 eV.", "Measured: band gap 3.4 eV (powder, 300 K, diffuse reflectance)."], "structure": {"cell": {"a": 8.572, "b": 4.182, "c": 10.435}, "sites": [["Sn", "4c", 0.1246, 0.25, 0.1683], ["Br", "4c", 0.0119, 0.25, 0.68], ["Br", "4c", 0.3333, 0.25, 0.4483]], "relaxed_in": "r²SCAN+rVV10", "starting_structure": "a calculated one from the Materials Project"}, "ground_state": {"method": "r²SCAN+rVV10", "program": "dft", "energy_above_hull_meV_per_atom": 0, "band_gap_eV": 2.71, "band_gap_with_spin_orbit_eV": 2.64, "magnetic_order": "none"}, "run_times": {"this_property": ["HSE06 single point with band energies, 3 runs (12 atoms): from 28 s (12 k-points, bands at 3 k-points) to 93 s (32 k-points, bands at 1 k-point) on 16 vCPUs (AMD EPYC), summing to 3.1 min.", "HSE06+SOC single point with band energies (12 atoms, 12 k-points, bands at 3 k-points): 8.0 min on 16 vCPUs (AMD EPYC).", "Together these used 3.0 vCPU-hours."]}}